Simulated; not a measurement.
{"material": "rutile TiO₂ with 1 Sn for Ti in 8 formula units, stress-free", "wanted": "its energy against competing phases", "series": ["rutile TiO₂ with 1 M for Ti in 8 formula units, stress-free: M changes", "rutile TiO₂ with n times 1 Sn for Ti, in the lowest arrangement found, stress-free: the share changes", "rutile TiO₂ with n times 1 Sn for Ti, with its cations in a quasi-random order, stress-free: the share changes"], "method": "Plane-wave PAW DFT in VASP 6.6.1 (a patched build, r10), at 0 K and without spin, in a neutral periodic cell, Ti₇SnO₁₆. It has a cutoff of 600 eV, mostly the GW potentials, a correction for Pulay stress, and 16 k-points, moved a quarter of a step off Γ. The learned potential PET-MAD searched for distortions from 34 shaken starts, and PBEsol relaxed its lowest minimum. Each functional relaxed the atoms and the lattice itself, and went on downhill wherever a vibration at Γ was unstable, alone or with a strain, whose stiffness was taken from the learned potential. So only distortions with this cell's period were tried. Each other phase has its own search and relaxations, in a cell and on a k-mesh of its own. The α-PbO₂-type and brookite cells had no test of their vibrations in DFT. HSE06's energies are for the r²SCAN+rVV10 structures, as PBEsol's on a fine k-mesh plus the hybrid's change from it on a coarse one.", "definitions": "A formula unit is that of the undoped host, TiO₂, with its share of any added or missing atoms. Energies have no zero-point or thermal part, and no surfaces. A cell's framework is the bonds of the cations on Ti's sites, up to 1.3 times each one's mean length. The cell counts as its phase while it keeps most of the ideal framework's bonds, gains few others, and keeps roughly its shape, so it may be tilted, distorted, or rebuilt around a dopant. Coordinations are Hoppe's effective ones. Other compounds of these elements, which weren't tried, may lie lower.", "known_errors": ["Against measurements, where the first method is judged by marks that were set beforehand.", "The enthalpy from undoped rutile to anatase, brookite and α-PbO₂-type TiO₂, in r²SCAN+rVV10, PBEsol, the LDA and HSE06: 3 changes are off by 169%, 287%, 240% and 305% of their mean size (mark 50%); the sign is right in 0, 0, 0 and 0 of 3 (mark 100%). That misses.", "No energy of splitting has a check against measurements.", "Every method here puts undoped anatase, brookite and α-PbO₂-type TiO₂ below rutile, though all three are measured to lie above it.", "In four cases, finer k-meshes moved these energies by up to 1.5 meV per formula unit (6% of that difference), and HSE06's by up to 4 meV (1% of that one).", "A doped cell is one arrangement, and not an average over them. So the arrangement, and the cell's shape, can decide the sign of a change, and of a trend with the share.", "The learned potential slightly favours polar forms. Of the first 135 cells that were searched again from another seed, two ended lower, by 1 and 4 meV per formula unit. "], "a_formula_unit_could_split_into": {"rutile TiO₂": 0.875, "rutile SnO₂": 0.125}, "the anatase phase's energy over the rutile one's, in meV per formula unit": {"r²SCAN+rVV10": 29.7, "PBEsol": -33.6, "LDA": -3.5, "HSE06": -59.7, "methods_agree_on_the_sign": "no"}, "the α-PbO₂-type phase's energy over the rutile one's, in meV per formula unit": {"r²SCAN+rVV10": -32.7, "PBEsol": -28.5, "LDA": -35.6, "HSE06": -12.3, "methods_agree_on_the_sign": "yes"}, "the brookite phase's energy over the rutile one's, in meV per formula unit": {"r²SCAN+rVV10": 5.5, "PBEsol": -20.7, "LDA": -10.2, "HSE06": -19.4, "methods_agree_on_the_sign": "no"}, "its energy over the compounds into which it could split, in meV per formula unit": {"r²SCAN+rVV10": 38.9, "PBEsol": 40.0, "LDA": 43.6, "HSE06": 38.3, "methods_agree_on_the_sign": "yes"}, "changes": {"from": "rutile TiO₂, stress-free", "the anatase phase's energy over the rutile one's, in meV per formula unit": {"r²SCAN+rVV10": 34.0, "PBEsol": 29.2, "LDA": 31.1, "HSE06": 31.6, "methods_agree_on_the_sign": "yes"}, "the α-PbO₂-type phase's energy over the rutile one's, in meV per formula unit": {"r²SCAN+rVV10": -6.1, "PBEsol": -6.1, "LDA": -7.1, "HSE06": -6.1, "methods_agree_on_the_sign": "yes"}, "the brookite phase's energy over the rutile one's, in meV per formula unit": {"r²SCAN+rVV10": 21.2, "PBEsol": 20.6, "LDA": 21.2, "HSE06": 21.4, "methods_agree_on_the_sign": "yes"}}, "each_phase_in_r²SCAN+rVV10": {"rutile": {"space_group": "C2/m", "a_b_c_A": [4.61, 4.61, 2.983], "volume_per_formula_unit_A3": 31.69, "mean_bond_A_and_coordination": {"Ti": [1.955, 5.9], "Sn": [2.042, 6.0]}, "framework's_bonds": {"ideal": 48, "lost": 0, "new": 0}, "largest_shift_from_an_ideal_site_A": 0.1, "HSE06_gap_eV": 3.53}, "anatase": {"space_group": "P-42m", "a_b_c_A": [3.792, 3.792, 9.702], "volume_per_formula_unit_A3": 34.88, "mean_bond_A_and_coordination": {"Ti": [1.949, 5.9], "Sn": [2.032, 6.0]}, "framework's_bonds": {"ideal": 48, "lost": 0, "new": 0}, "largest_shift_from_an_ideal_site_A": 0.1, "HSE06_gap_eV": 3.74}, "α-PbO₂-type": {"space_group": "C2", "a_b_c_A": [4.564, 5.54, 4.92], "volume_per_formula_unit_A3": 31.1, "mean_bond_A_and_coordination": {"Ti": [1.941, 5.5], "Sn": [2.045, 5.9]}, "framework's_bonds": {"ideal": 48, "lost": 0, "new": 0}, "largest_shift_from_an_ideal_site_A": 0.11, "HSE06_gap_eV": 4.08}, "brookite": {"space_group": "P1", "a_b_c_A": [9.235, 5.476, 5.172], "volume_per_formula_unit_A3": 32.69, "mean_bond_A_and_coordination": {"Ti": [1.945, 5.7], "Sn": [2.04, 6.0]}, "framework's_bonds": {"ideal": 48, "lost": 0, "new": 0}, "largest_shift_from_an_ideal_site_A": 0.11, "HSE06_gap_eV": 4.07}, "rutile TiO₂": {"space_group": "P4_2/mnm", "a_b_c_A": [4.584, 4.584, 2.951], "volume_per_formula_unit_A3": 31.0, "mean_bond_A_and_coordination": {"Ti": [1.954, 6.0]}, "framework's_bonds": {"ideal": 48, "lost": 0, "new": 0}, "largest_shift_from_an_ideal_site_A": 0.0, "HSE06_gap_eV": 3.4}, "rutile SnO₂": {"space_group": "P4_2/mnm", "a_b_c_A": [4.747, 4.747, 3.201], "volume_per_formula_unit_A3": 36.07, "mean_bond_A_and_coordination": {"Sn": [2.061, 6.0]}, "framework's_bonds": {"ideal": 48, "lost": 0, "new": 0}, "largest_shift_from_an_ideal_site_A": 0.01, "HSE06_gap_eV": 2.91}}, "run_times": ["a search with the learned potential PET-MAD, 6 runs (24 atoms): 56 to 127 s each on 16 vCPUs (AMD EPYC, Intel Xeon).", "PBEsol relaxation in VASP, 14 runs (24 atoms): 60 to 585 s each on 16 vCPUs (AMD EPYC, Intel Xeon).", "PBEsol forces on displaced atoms in VASP, 14 runs (24 atoms): 512 to 1,558 s each on 16 vCPUs (AMD EPYC, Intel Xeon).", "r²SCAN+rVV10 relaxation in VASP, 7 runs (24 atoms): 355 to 1,492 s each on 16 vCPUs (AMD EPYC, Intel Xeon).", "PBEsol permittivity and Born charges by perturbation theory in VASP, 5 runs (24 atoms): 752 to 1,631 s each on 16 vCPUs (AMD EPYC, Intel Xeon).", "r²SCAN+rVV10 forces on displaced atoms in VASP, 11 runs (24 atoms): 641 to 1,157 s each on 16 vCPUs (AMD EPYC, Intel Xeon).", "r²SCAN+rVV10 relaxation under constant forces in VASP, 3 runs (24 atoms): 850 to 1,532 s each on 16 vCPUs (AMD EPYC).", "r²SCAN+rVV10 levels on a fine mesh in VASP (24 atoms): 510 s on 16 vCPUs (AMD EPYC).", "PBEsol relaxation under constant forces in VASP (24 atoms): 682 s on 16 vCPUs (Intel Xeon).", "PBEsol levels on a fine mesh in VASP, 7 runs (24 atoms): 222 to 384 s each on 16 vCPUs (AMD EPYC, Intel Xeon).", "LDA relaxation in VASP, 6 runs (24 atoms): 80 to 877 s each on 16 vCPUs (AMD EPYC, Intel Xeon).", "LDA forces on displaced atoms in VASP, 5 runs (24 atoms): 286 to 1,683 s each on 16 vCPUs (AMD EPYC, Intel Xeon).", "LDA permittivity and Born charges by perturbation theory in VASP (24 atoms): 1,804 s on 16 vCPUs (Intel Xeon).", "LDA relaxation under constant forces in VASP (24 atoms): 492 s on 16 vCPUs (AMD EPYC).", "LDA levels on a fine mesh in VASP (24 atoms): 297 s on 16 vCPUs (AMD EPYC).", "HSE06 single point in VASP, 6 runs (24 atoms): 572 to 915 s each on 32 vCPUs (AMD EPYC, Intel Xeon).", "dielectric-dependent hybrid single point in VASP (24 atoms): 730 s on 32 vCPUs (AMD EPYC)."]}